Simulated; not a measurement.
{"formula": "Mg3TeO6", "space_group": "R-3", "property": "point defect", "of": {"defect": "Li on Mg's site"}, "method": {"name": "HSE06 supercell at one k-point, with the atoms held where r²SCAN left them after a search in PBEsol, and corrected for its size", "program": "VASP 6.6.1, with our DFT code for the band gap and the permittivities, and pydefect 0.10.1 for the correction", "known_error": "Only two deep acceptors' levels were checked, which were 0.06 and 0.13 eV deeper than measured; it binds localised holes less deeply than our study in r²SCAN, by up to 2 eV in the widest gaps."}, "notes": ["Charges from +3 to −1 were calculated, in a supercell of 80 atoms whose images lie 10.3 Å apart. There, at one mean-value k-point, away from Γ, VASP relaxed 17 defect structures with PBEsol, and then, with r²SCAN, the best at each charge that the defect held. A relaxation stops, often at its first step in the second functional, once it is predicted to gain under 4 meV more in the first or 8 meV in the second, and that gain is counted. One that runs out of steps may have up to 50 meV left. The size correction (after Kumagai and Oba) uses a static permittivity of 7.6 to 9.2 by axis.", "VASP then ran HSE06 on four of the defect's structures and on the perfect cell, with the atoms held. Those are the states that were stable in r²SCAN or might become so, and the hybrid hasn't tested any other charge. The valence-band top is the perfect cell's highest level, moved by r²SCAN's step from its k-point to the true top, and the gap of 5.1 eV is HSE06's by our DFT code. These values leave out spin–orbit coupling, which hardly changes the ground state's gap.", "Only the nearest neighbours are listed, so longer bonds may be left out.", "The remaining notes are on the crystal's structure and ground state.", "The gap in r²SCAN is typically 20 to 30% too narrow, by our tests."], "caution": "Some of these results are doubtful; see the notes after them.", "structure": {"cell": {"a": 8.6, "c": 10.323}, "sites": [["Mg", "18f", 0.0404, 0.2654, 0.2111], ["Te", "3a", 0, 0, 0], ["Te", "3b", 0, 0, 0.5], ["O", "18f", 0.025, 0.1857, 0.8844], ["O", "18f", 0.0291, 0.2017, 0.4006]], "relaxed_in": "r²SCAN", "starting_structure": "a calculated one from the Materials Project"}, "values": {"host_band_gap_eV": 5.1, "stable_charges": null, "transition_levels": [{"charges": "+2/0", "above_valence_band_eV": null, "below_conduction_band_eV": null}, {"charges": "0/-1", "above_valence_band_eV": 1.04, "below_conduction_band_eV": 4.06}]}, "ground_state": {"method": "r²SCAN", "program": "our DFT code", "energy_above_hull_meV_per_atom": 0, "magnetic_order": "none"}, "notes_on_the_results": {"notes": ["The study in r²SCAN has these doubts. The closed shell at a charge of +1 came out unstable beside a stable open one, from whose structure it wasn't started. So a lower form or spin of it may have been missed, and its energy and levels aren't settled. By this method a hole also traps itself in the perfect crystal, by 0.80 eV, so no more than the rest of its depth binds it to the defect. The hybrid ran only on its structures, so a level beside a charge of +1 isn't settled here either.", "As the Fermi level rises through the gap, the defect's charge seems to go from +2 to 0, then −1. (+2/0) isn't settled, and came out 0.78 eV above the valence-band top and 4.32 eV below the conduction-band bottom. It takes more than one electron at once (negative U), and there the charge +1 lies 0.10 eV higher. (0/−1) lies 1.04 eV above the valence-band top and 4.06 eV below the conduction-band bottom.", "Counting from the valence-band top, the study from r²SCAN's energies, in the same gap, has (+2/0) unsettled at 0.42 eV; (0/−1) at 1.73 eV. That study's energy at a charge of 0 isn't plain r²SCAN's, whose self-interaction tends to spread a carrier. The trapped hole's energy is taken from its orbital, as calculated in the same structure without that carrier. Not all of that study's levels are settled.", "At a charge of −1, it has 6 O at 2.01 to 2.43 Å, where Mg had 6 O at 2.02 to 2.27 Å. At a charge of 0, with one unpaired electron and 73% of the atoms' spin on one O, it has 4 O at 1.95 to 2.25 Å, where Mg had 6 O at 2.02 to 2.27 Å (of which 2 O are now 2.56 to 2.59 Å away), and lies 0.3 Å off the site. At a charge of +2, with one unpaired electron and 90% of the atoms' spin on two O, it has 5 O at 1.90 to 2.12 Å, where Mg had 6 O at 2.02 to 2.27 Å (of which 1 O is now 2.32 Å away), and lies 0.5 Å off the site, and one O atom has moved 1.3 Å off its site, and two O have formed a bond of 1.36 Å.", "At a charge of +2, HSE06 leaves a force of 1.9 eV/Å, net of any in the perfect cell, on an atom, so that state might gain up to some tenths of an eV by relaxing. With self-interaction taken out, the study in r²SCAN traps a hole 1.73 eV from the valence-band top, at a charge of 0. Methods can differ by half an eV or more on such a carrier, even on one structure.", "HSE06 often makes so wide a gap too narrow, by a few tenths of an eV or, in the widest, by over 2 eV, so levels may lie further from one edge or both than is given, and one just inside the true gap may be missed.", "The remaining notes are on the crystal's structure and ground state.", "Learned potentials relaxed some other structures of this formula and put them higher, and DFT didn't calculate them, so one may still be lower."]}, "run_times": {"this_property": ["Our DFT code, r²SCAN single point (20 atoms, 54 k-points): 5 s on 4 vCPUs (AMD EPYC 9R45).", "Our DFT code, HSE06 single point with band energies (20 atoms, 3×3×3 k-mesh, bands at 2 k-points): 34 s on 16 vCPUs (AMD EPYC).", "Our DFT code, r²SCAN single point with band energies (20 atoms, 108 k-points, bands at 4 k-points): 10 s on 4 vCPUs (AMD EPYC).", "Our DFT code, r²SCAN DFPT Γ-point phonons, permittivity and Born charges with their ground state (20 atoms, 54 k-points, further k-points of its own for the field's response): 30 s on 16 vCPUs (AMD EPYC).", "pydefect, finite-size charge corrections, 30 runs: 2 to 4 s each on 4 vCPUs (AMD EPYC), summing to 83 s.", "Its runs, timed or not, include those on the perfect crystal, and the semilocal search for the defect's structures."]}}